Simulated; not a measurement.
{"fragment": "CH3", "formula": "CH3", "covered_by": "CH3*, 8 in the cell, or 7.6 a nm²", "face": "δ-Ni₂Si(100)", "about": "Part of a network of reactions for the thermal atomic layer deposition of Ni2Si on itself. The slab was cut from the crystal at rev-vdW-DF2's lattice (a = 5.016, b = 3.715, c = 7.040 Å), and is 6.9 Å thick, with its lowest 44% of atoms held and Ni outermost. In rev-vdW-DF2 it had the lowest surface energy, by only 1 to 3%, of 57 endings of 9 low-index faces that aren't polar, each in its smallest cell, at chemical potentials midway between those of the film's equilibria with its two neighbouring solids. In rev-vdW-DF2's tests of this slab with Cl, CO and an adatom, a finer k-mesh than the energies' moved an energy of adsorption by up to 0.007 eV (0.5%), a wider cell (where the site was the same) by 0.009 eV (0.7%), and more held layers by 0.07 eV (5.0%), where the percentages are of those energies' mean size. The film is taken to be this form of the crystal, though it may grow in another, or be amorphous.", "method": "Plane-wave PAW DFT in our DFT code. rev-vdW-DF2 made the structures and vibrations, from starts that learned potentials proposed, and r²SCAN+rVV10, optB88-vdW and RPBE are single points on those structures. optB88-vdW is close kin to rev-vdW-DF2, so their agreement shows little. RPBE has no dispersion, so it binds large fragments too weakly, to the slab and to each other. A star marks what is adsorbed. Energies are electronic, with no zero-point energy unless they say so. PET-MAD ran with D3 dispersion. The slab is Ni48Si24, with its lowest 32 atoms held, in a cell of 1.05 nm² by 22.5 Å, with a dipole correction. Its k-mesh is 2×2 shifted for structures and 3×3 for energies, which are extrapolated from a Gaussian smearing of 0.2 eV. Each energy had a search for lower electronic states. rev-vdW-DF2's also tested for a magnet, and the other methods have spin only where it found one. In a bond or a structure the slab's atoms are marked (s) and the layer's (l), and z is from the slab's highest atom under the layer alone. Atoms count as bonded within 1.22 times the sum of their covalent radii plus 0.1 Å, and hollows of different stacking aren't told apart. Wavenumbers are with the slab held still, so by the reduced mass the stretch of a bond to one of its atoms is too low, by up to about half where that atom is much the lighter. The layer is held still too, so the stretch of a heavy atom's bond to one of its light atoms can be several times too low. The layer's copies are spectators, and whatever the equation names is added to them. Every structure has that same count, which stay whole on the slab but are arranged anew, and its energy is taken against the layer alone, as its own search arranged it, which needn't be the lowest way. What is added can squeeze the spectators into the rest of a small cell, which can cost more than on a wide face at this coverage. Only a metal atom that is added, bare or in a complex, may bond to spectators, and not if one of its ligands is their like. Any other bond to one counts as another species, and so as another step. Whether such a layer would form, or last at a process's temperature, isn't tested here.", "the_layer_alone_in_rev-vdW-DF2": {"copies_by_their_bonds": {"C to 1 Ni and 1 Si": 4, "C to 2 Ni": 2, "C to 1 Ni": 2}}, "known_errors": ["Against 9 binding energies of H, O and small molecules on Ru, Rh and Ir, derived from measurements, the mean absolute error was 0.33 eV (29% of the mean size) in rev-vdW-DF2, 0.49 (43%) in r²SCAN+rVV10, 0.33 (29%) in optB88-vdW and 0.29 (25%) in RPBE. In rev-vdW-DF2, all of them were too strong. RPBE's error is mostly that of NH₃ and two alkanes, which it binds too weakly or not at all. In rev-vdW-DF2, 7 differences between them of over 0.2 eV (0.61 on average) were 25% off, and 100% had the right sign. So rev-vdW-DF2 missed our pass mark (0.2 eV and 25%, with differences under 50% off and 85% right in sign). Trends between faces are barely tested. No measured case had a halogen, a precursor or a large ligand, or was on Mo or a compound.", "That check is of clean faces. Among spectators only two values were checked, water's binding among O on Ru and CO's barrier to burning among O on Rh (with 0.44 of a layer, against the measured 0.5), and the mean absolute error was 0.18 eV (20% of the mean size) in rev-vdW-DF2, 0.33 (37%) in r²SCAN+rVV10, 0.18 (21%) in optB88-vdW and 0.27 (30%) in RPBE. These are too few for a pass.", "A lower arrangement may exist. A fragment that is no step's reactant has seldom had such a start.", "Of 161 random states and tops on covered faces, a search twice as long from another seed found one lower by over 0.1 eV for 29 (18%), by 1.12 eV at most, and only a higher one for 25. It found one for 1 of the 2 that had none.", "In 14 random cases with no spin in the narrower cells, VASP's r²SCAN+rVV10 gave the saddles' heights over their two ends within 0.008 eV of this program's on average (1.0% of their mean size), and 0.04 eV at worst."], "search": "The learned potential PET-MAD relaxed 64 starts, and then 32 changes to the lowest. Some were set aside, as a spectator rose out of contact with the slab (8 starts); a spectator broke up (3 starts); it bonded to a spectator (2 starts). Another learned potential relaxed the lowest again. DFT relaxed 5 of the proposed structures.", "reaction": "CH3(g) → CH3*", "its_energy_eV": {"covered": {"rev-vdW-DF2": -0.92, "r²SCAN+rVV10": -0.84, "optB88-vdW": -0.92, "RPBE": -0.04, "range": "0.88 eV, 129% of their mean size (0.08 eV without RPBE)", "signs": "agree"}, "clean": {"rev-vdW-DF2": -2.18, "r²SCAN+rVV10": -2.15, "optB88-vdW": -2.11, "RPBE": -1.64}}, "rise_from_the_clean_face_eV": {"rev-vdW-DF2": 1.26, "r²SCAN+rVV10": 1.31, "optB88-vdW": 1.18, "RPBE": 1.6, "range": "0.42 eV, 31% of their mean size (0.13 eV without RPBE)", "signs": "agree"}, "in_rev-vdW-DF2": {"bonded": "C to 1 Ni and 1 Si", "bonded_on_the_clean_face": "C to 1 Ni and 1 Si; H to 1 Ni", "bonds_to_the_slab_Å": {"C1–Si(s)": [1.95], "C1–Ni(s)": [2.31]}, "own_bonds_Å": {"C1–H2": 1.1, "C1–H3": 1.1, "C1–H4": 1.12}, "bader_charge_e": -0.58, "bader_charges_e": {"C1": -0.66, "H2": 0.04, "H3": 0.02, "H4": 0.03}, "work_function_eV": {"the_layer_alone": 4.36, "with_it": 4.47}, "wavenumbers_cm-1": "183 262 386 452 646 697 1227 1326 1399 2783 2983 3056", "to_the_nearest_spectators_Å": ["H2–H(l) 1.91", "H2–H(l) 1.95", "H3–H(l) 2.18"], "structure_Å": "C1 0.00 0.00 1.26; H2 0.15 -1.05 1.54; H3 -0.80 0.44 1.87; H4 0.96 0.47 1.57; Si(s) -0.47 -0.11 -0.63; Ni(s) 1.10 1.66 0.09; H(l) -0.89 -2.64 1.37; H(l) 1.25 -2.66 1.67; H(l) -2.84 1.10 1.47"}, "run_times": ["a search for a fragment's layers with the learned potential PET-MAD (128 atoms): 4,449 s on 16 vCPUs (AMD EPYC).", "anneals by molecular dynamics, and relaxations with a learned potential, and not DFT, 2 runs (104 to 108 atoms): 81 to 88 s each on one shared H100.", "relaxations with a learned potential, and not DFT, 3 runs (104 to 108 atoms): 2 s each on one shared H100.", "rev-vdW-DF2 relaxation of a slab in our DFT code, 14 runs (104 to 108 atoms): 59 to 427 s each on 16 vCPUs (AMD EPYC, Intel Xeon).", "rev-vdW-DF2 single point on a slab in our DFT code, with a search for lower electronic states, 5 runs (104 to 108 atoms): 40 to 344 s each on 16 vCPUs (AMD EPYC, Intel Xeon).", "a search for a fragment's poses with the learned potential PET-MAD (76 atoms): 157 s on 16 vCPUs (AMD EPYC).", "a search for a fragment's poses among spectators with the learned potential PET-MAD (108 atoms): 398 s on 16 vCPUs (Intel Xeon).", "r²SCAN+rVV10 single point on a slab in our DFT code, with a search for lower electronic states, 2 runs (104 to 108 atoms): 223 to 354 s each on 16 vCPUs (AMD EPYC, Intel Xeon).", "optB88-vdW single point on a slab in our DFT code, with a search for lower electronic states, 2 runs (104 to 108 atoms): 69 to 74 s each on 16 vCPUs (AMD EPYC).", "RPBE single point on a slab in our DFT code, with a search for lower electronic states, 2 runs (104 to 108 atoms): 50 to 114 s each on 16 vCPUs (AMD EPYC, Intel Xeon).", "rev-vdW-DF2 force constants of an adsorbate by finite differences in our DFT code (108 atoms): 316 s on 16 vCPUs (AMD EPYC)."]}